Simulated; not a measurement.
{"material": "amorphous Al₀.₈Hf₀.₂O₁.₆ on monolayer WSe₂", "family": "amorphous insulators on monolayer channels", "design": {"channel": "WSe2", "host": "Al", "guest": "Hf", "share": 0.2, "nitrogen": 0}, "what": "one periodic stack of amorphous Al₀.₈Hf₀.₂O₁.₆ and monolayer WSe₂, with two interfaces", "formula": "Al44Hf11W12H8O92Se24", "method": "A stack is periodic, with one perfect trigonal prismatic sheet of 12 formula units between the two faces of a film of the insulator. The film was melted and quenched alone by the learned potential PET-MAD, with every mass set to 25 u, and four hydrogens on each face, which extra anions balance (two H₂O in an oxide). Restraints kept it within 21 Å, the anions apart, and each hydrogen on an anion near its face. That potential, with D3's dispersion, laid the sheet on the film and set the stack's height. Then r²SCAN+rVV10 relaxed its atoms for up to about eight steps at Γ, and r²SCAN at one other k-point lined up the sheet and the film's middle by the potentials at their atoms. The insulator's edges are medians over 6 cells of the glass alone, which PET-MAD quenched and r²SCAN relaxed. They are from PBE0 with 1/ε∞ of exact exchange, in one snapshot of PET-MAD's zero-point and 300 K vibrations. The sheet is cut from the 2H crystal, as r²SCAN+rVV10 relaxes that. Its edges are the free sheet's in HSE06, each moved as spin–orbit coupling moves r²SCAN's. The code is our DFT code, but for the crystal, the spin–orbit shifts and the glass's ε∞, which are VASP's.", "check_against_measurements": {"summary": "This method failed its check, against 20 barriers for holes by photoemission on MoS₂ and WS₂ of one or more layers. A change of insulator was 1.31 eV off (root mean square), where 0.5 was allowed and predicting no change gives 1.28. The values were 1.0 eV off, and the worst, one each of TiO₂ and ZnO, 2.5 eV. Three changes of channel on silica were 0.95 eV off, against 0.57. Six conduction edges by internal photoemission were from 0.4 eV too low to 1.4 eV too high. These figures are from before hydrogen was tethered to the anions in the melt. The channel's gap, which the barrier for electrons subtracts, is unchecked, as are the density, the permittivity and the bonds.", "properties": {}}, "caveats": ["The barriers rest on the dipoles of the film's faces, which the potential and the assumed amount of hydrogen set, and the standard errors leave that out. The potential feels no long-range field, and nothing keeps a film unpolarised. So a stack's barriers are for the film's middle, between faces whose own can differ by 2 eV. An insulator that is grown on a sheet may meet it quite differently, and its screening of the sheet's gap isn't included.", "A stack has a gap if r²SCAN gives it over 0.3 eV at its one k-point. The others are averaged in, and the mean is unsound if they are the majority.", "By our own rule, a cell is partly crystallised if its cations' strongest Bragg peak is over half a perfect crystal's. Glassy ones have 0.15 to 0.4 of it, and some lie between.", "The hybrid's gaps of these glasses can miss those of real films by about 2 eV either way. Silica's is 9.9 eV against a measured 8.9 (Afanas'ev and Stesmans, 2000).", "The quick quench leaves defects in some films, such as molecules of water, or silicon with under four anions."], "this_stack": {"electron_barrier_ev": 1.613, "hole_barrier_ev": 3.699, "r2scan_gap_at_one_k_point_ev": 2.09}, "mean_of_all_stacks": {"electron_barrier_ev": 1.613, "hole_barrier_ev": 3.702, "percent_with_a_gap": 100.0}, "partly_crystallised": false, "strongest_bragg_peak_of_the_cations": 0.191, "closest_pair_across_without_hydrogen": {"atoms": "Se–O", "angstrom": 3.03}, "hydrogens_on_no_anion": 0, "oxygens_with_two_or_more_hydrogens": 0, "quench_ps": 13.8, "structure_from_learned_potential": {"lattice_angstrom": [[11.424, 0.0, 0.0], [-5.712, 9.894, 0.0], [0.0, 0.0, 25.545]], "sites_fractional": [["W", 0.165, 0.6523, 0.0588], ["Se", 0.8322, 0.3189, 0.9934], ["Se", 0.8328, 0.3196, 0.1232], ["W", 0.3315, 0.9859, 0.0588], ["Se", 0.9993, 0.6527, 0.9933], ["Se", 0.998, 0.6531, 0.1237], ["W", 0.1655, 0.1536, 0.0585], ["Se", 0.8323, 0.8195, 0.9927], ["Se", 0.829, 0.8166, 0.1221], ["W", 0.3318, 0.4861, 0.0584], ["Se", 0.9996, 0.1532, 0.9932], ["Se", 0.999, 0.1528, 0.1237], ["W", 0.4969, 0.8179, 0.0587], ["Se", 0.1668, 0.4873, 0.993], ["Se", 0.1656, 0.486, 0.1239], ["W", 0.4989, 0.3209, 0.0586], ["Se", 0.1657, 0.9863, 0.9935], ["Se", 0.1644, 0.9861, 0.1234], ["W", 0.6636, 0.6514, 0.0571], ["Se", 0.3323, 0.3196, 0.9933], ["Se", 0.3319, 0.3201, 0.1237], ["W", 0.8337, 0.9861, 0.0587], ["Se", 0.496, 0.6523, 0.9923], ["Se", 0.499, 0.6525, 0.1233], ["W", 0.6657, 0.1535, 0.059], ["Se", 0.3307, 0.819, 0.9939], ["Se", 0.3317, 0.8195, 0.124], ["W", 0.8323, 0.4862, 0.0583], ["Se", 0.4983, 0.1536, 0.9945], ["Se", 0.4984, 0.1535, 0.1234], ["W", 0.9979, 0.8188, 0.0582], ["Se", 0.6654, 0.4849, 0.9926], ["Se", 0.6657, 0.4875, 0.1232], ["W", 0.9998, 0.3198, 0.0584], ["Se", 0.6667, 0.9855, 0.9951], ["Se", 0.6653, 0.9853, 0.1235], ["O", 0.5018, 0.2165, 0.4695], ["Al", 0.5529, 0.908, 0.8508], ["O", 0.7426, 0.2455, 0.7739], ["O", 0.3922, 0.2006, 0.3339], ["O", 0.7045, 0.1847, 0.5224], ["Hf", 0.5063, 0.4143, 0.3211], ["O", 0.1391, 0.9084, 0.5942], ["Al", 0.7952, 0.4127, 0.7961], ["Al", 0.4794, 0.2524, 0.8098], ["O", 0.4162, 0.7339, 0.8427], ["O", 0.9488, 0.9035, 0.2216], ["O", 0.7222, 0.1688, 0.3087], ["O", 0.4091, 0.9926, 0.4003], ["O", 0.8646, 0.8436, 0.8257], ["O", 0.4655, 0.5377, 0.7622], ["O", 0.2575, 0.9526, 0.4929], ["O", 0.8752, 0.5633, 0.8355], ["O", 0.9766, 0.4169, 0.5743], ["Al", 0.8815, 0.275, 0.4233], ["Al", 0.2921, 0.5785, 0.8714], ["Al", 0.8266, 0.9803, 0.5681], ["O", 0.9243, 0.1572, 0.5489], ["Al", 0.6597, 0.2601, 0.271], ["Al", 0.232, 0.8168, 0.6072], ["O", 0.1896, 0.1709, 0.6674], ["O", 0.3511, 0.4136, 0.2894], ["O", 0.1741, 0.6505, 0.5798], ["Al", 0.1268, 0.7866, 0.7252], ["Al", 0.989, 0.8244, 0.395], ["O", 0.0917, 0.4701, 0.6773], ["Al", 0.4496, 0.851, 0.4128], ["O", 0.068, 0.1418, 0.3493], ["Al", 0.1109, 0.2826, 0.3898], ["O", 0.0939, 0.3998, 0.273], ["Al", 0.2408, 0.5929, 0.4179], ["O", 0.8999, 0.9215, 0.7202], ["Al", 0.4165, 0.0336, 0.4661], ["O", 0.4612, 0.5948, 0.5584], ["Al", 0.9225, 0.7348, 0.8211], ["O", 0.2547, 0.2368, 0.4119], ["Al", 0.8264, 0.9466, 0.7875], ["O", 0.484, 0.2143, 0.8732], ["Al", 0.8529, 0.7514, 0.7106], ["O", 0.2239, 0.4628, 0.375], ["O", 0.8382, 0.3467, 0.2491], ["O", 0.3091, 0.4444, 0.8563], ["O", 0.5031, 0.9395, 0.4759], ["O", 0.321, 0.6537, 0.2846], ["Hf", 0.0578, 0.9786, 0.652], ["O", 0.1862, 0.396, 0.5434], ["O", 0.9106, 0.7688, 0.6471], ["Hf", 0.0887, 0.9325, 0.5171], ["Al", 0.1241, 0.5136, 0.537], ["O", 0.8715, 0.5277, 0.6288], ["O", 0.4986, 0.9446, 0.7915], ["O", 0.4175, 0.35, 0.5778], ["Al", 0.5526, 0.5054, 0.5338], ["Al", 0.4019, 0.8193, 0.2955], ["O", 0.4345, 0.4365, 0.481], ["Hf", 0.969, 0.0098, 0.2856], ["O", 0.7597, 0.9235, 0.3094], ["O", 0.6637, 0.4212, 0.54], ["Al", 0.9142, 0.2707, 0.2939], ["O", 0.6546, 0.2283, 0.6163], ["O", 0.4996, 0.1347, 0.2474], ["O", 0.8716, 0.2161, 0.6703], ["Al", 0.6791, 0.3113, 0.4934], ["O", 0.962, 0.3072, 0.3623], ["Al", 0.3262, 0.4363, 0.5827], ["O", 0.5118, 0.3689, 0.6903], ["O", 0.4029, 0.9093, 0.6082], ["O", 0.7065, 0.0177, 0.6058], ["Hf", 0.7634, 0.9944, 0.6829], ["O", 0.6677, 0.8685, 0.7541], ["Al", 0.6788, 0.0394, 0.4847], ["O", 0.1808, 0.0574, 0.2839], ["O", 0.8375, 0.3982, 0.4551], ["O", 0.9289, 0.1451, 0.2595], ["O", 0.5141, 0.9941, 0.8962], ["O", 0.9093, 0.0091, 0.63], ["O", 0.1181, 0.5548, 0.47], ["Al", 0.075, 0.2312, 0.5135], ["O", 0.6117, 0.7764, 0.6624], ["Al", 0.3474, 0.077, 0.2818], ["O", 0.6881, 0.6412, 0.7251], ["O", 0.3084, 0.9071, 0.302], ["O", 0.1318, 0.1183, 0.5218], ["Al", 0.0599, 0.6095, 0.8241], ["Al", 0.2585, 0.8852, 0.369], ["O", 0.1977, 0.7345, 0.7763], ["Al", 0.788, 0.8198, 0.4814], ["Al", 0.0393, 0.5526, 0.631], ["Hf", 0.8416, 0.6478, 0.5825], ["O", 0.9688, 0.461, 0.7781], ["O", 0.9903, 0.6772, 0.4079], ["Al", 0.7322, 0.7885, 0.3493], ["O", 0.9539, 0.8788, 0.4548], ["Al", 0.5283, 0.0545, 0.6349], ["O", 0.6402, 0.5694, 0.6056], ["Al", 0.2582, 0.5235, 0.6989], ["O", 0.9007, 0.829, 0.3403], ["O", 0.3602, 0.5152, 0.6473], ["O", 0.185, 0.3939, 0.7498], ["Al", 0.5744, 0.4775, 0.7434], ["Hf", 0.8254, 0.2319, 0.5924], ["O", 0.1567, 0.9544, 0.3809], ["O", 0.733, 0.9296, 0.5079], ["Al", 0.2583, 0.4914, 0.3034], ["O", 0.0318, 0.2725, 0.4522], ["Al", 0.5905, 0.0983, 0.7551], ["O", 0.6425, 0.3997, 0.2824], ["O", 0.7443, 0.1167, 0.4259], ["O", 0.5403, 0.9325, 0.2537], ["O", 0.3833, 0.6861, 0.727], ["O", 0.1844, 0.9593, 0.7115], ["O", 0.9563, 0.6611, 0.52], ["Al", 0.4138, 0.3012, 0.4419], ["Al", 0.6579, 0.9953, 0.3096], ["O", 0.9609, 0.7231, 0.752], ["O", 0.5372, 0.4215, 0.3994], ["O", 0.6733, 0.6416, 0.4922], ["O", 0.7056, 0.7945, 0.4174], ["O", 0.4179, 0.6761, 0.4338], ["O", 0.1374, 0.7223, 0.665], ["Hf", 0.3347, 0.1647, 0.7067], ["O", 0.6328, 0.4067, 0.7904], ["Hf", 0.5625, 0.34, 0.6179], ["O", 0.3494, 0.2739, 0.7805], ["Al", 0.5325, 0.6422, 0.6205], ["O", 0.4634, 0.14, 0.7595], ["Al", 0.9674, 0.5801, 0.4619], ["Al", 0.3675, 0.776, 0.7793], ["O", 0.8912, 0.1159, 0.7614], ["Al", 0.3146, 0.4057, 0.792], ["O", 0.6014, 0.0362, 0.6943], ["O", 0.0754, 0.7752, 0.8534], ["O", 0.2667, 0.7433, 0.3898], ["O", 0.5238, 0.8741, 0.3498], ["O", 0.1411, 0.5684, 0.8702], ["O", 0.5924, 0.6227, 0.3448], ["Al", 0.2152, 0.125, 0.3543], ["O", 0.4278, 0.1419, 0.6455], ["Hf", 0.9694, 0.3073, 0.7365], ["O", 0.873, 0.8476, 0.5501], ["O", 0.7268, 0.9575, 0.8505], ["Hf", 0.5458, 0.6006, 0.4265], ["Al", 0.5604, 0.7067, 0.7289], ["H", 0.8846, 0.4364, 0.235], ["H", 0.5239, 0.0078, 0.2423], ["H", 0.101, 0.3621, 0.2402], ["H", 0.9997, 0.8577, 0.2193], ["H", 0.1582, 0.8601, 0.8517], ["H", 0.7632, 0.9285, 0.8785], ["H", 0.5754, 0.0361, 0.9249], ["H", 0.4848, 0.132, 0.8821]]}, "structure_after_r2scan": {"lattice_angstrom": [[11.424, 0.0, 0.0], [-5.712, 9.894, 0.0], [0.0, 0.0, 25.545]], "sites_fractional": [["W", 0.0783, 0.5468, 0.0603], ["Se", 0.7447, 0.2144, 0.9959], ["Se", 0.744, 0.2125, 0.126], ["W", 0.2451, 0.8797, 0.06], ["Se", 0.911, 0.5464, 0.9951], ["Se", 0.9118, 0.5474, 0.1258], ["W", 0.0779, 0.0474, 0.0606], ["Se", 0.7444, 0.7132, 0.995], ["Se", 0.7447, 0.713, 0.1264], ["W", 0.2442, 0.3797, 0.0606], ["Se", 0.9109, 0.0464, 0.995], ["Se", 0.9116, 0.0474, 0.1261], ["W", 0.411, 0.7128, 0.0611], ["Se", 0.0779, 0.3798, 0.995], ["Se", 0.0774, 0.3798, 0.126], ["W", 0.4107, 0.2139, 0.0613], ["Se", 0.0777, 0.8804, 0.995], ["Se", 0.0793, 0.8803, 0.1248], ["W", 0.5781, 0.5471, 0.0606], ["Se", 0.2451, 0.2138, 0.9952], ["Se", 0.2433, 0.2132, 0.1266], ["W", 0.7457, 0.8797, 0.061], ["Se", 0.4103, 0.5471, 0.995], ["Se", 0.4111, 0.5462, 0.1262], ["W", 0.5768, 0.0462, 0.0608], ["Se", 0.2459, 0.7129, 0.9949], ["Se", 0.2445, 0.7134, 0.1261], ["W", 0.744, 0.3805, 0.0609], ["Se", 0.4103, 0.0484, 0.9959], ["Se", 0.4096, 0.0454, 0.1262], ["W", 0.9107, 0.7133, 0.0603], ["Se", 0.5772, 0.38, 0.9955], ["Se", 0.5779, 0.3807, 0.1266], ["W", 0.9112, 0.2129, 0.0605], ["Se", 0.5783, 0.8784, 0.9963], ["Se", 0.5784, 0.8798, 0.1263], ["O", 0.5219, 0.2414, 0.4688], ["Al", 0.5771, 0.9331, 0.852], ["O", 0.7644, 0.2699, 0.7735], ["O", 0.4109, 0.2257, 0.332], ["O", 0.7236, 0.209, 0.5222], ["Hf", 0.5272, 0.4393, 0.3199], ["O", 0.157, 0.9307, 0.5936], ["Al", 0.8158, 0.4364, 0.7961], ["Al", 0.4985, 0.2736, 0.8097], ["O", 0.4383, 0.7595, 0.8438], ["O", 0.9459, 0.9098, 0.2231], ["O", 0.7414, 0.1957, 0.307], ["O", 0.4299, 0.0188, 0.3997], ["O", 0.8913, 0.8714, 0.8248], ["O", 0.4861, 0.5603, 0.7611], ["O", 0.278, 0.9778, 0.4922], ["O", 0.8957, 0.5869, 0.835], ["O", 0.9979, 0.4425, 0.5736], ["Al", 0.9, 0.2996, 0.4217], ["Al", 0.3145, 0.6019, 0.8707], ["Al", 0.8471, 0.0057, 0.5678], ["O", 0.9457, 0.1827, 0.549], ["Al", 0.6807, 0.2871, 0.268], ["Al", 0.2518, 0.8415, 0.607], ["O", 0.2108, 0.1962, 0.6673], ["O", 0.372, 0.44, 0.2888], ["O", 0.195, 0.6758, 0.5793], ["Al", 0.1493, 0.8116, 0.7253], ["Al", 0.0085, 0.8498, 0.3942], ["O", 0.1129, 0.4958, 0.677], ["Al", 0.4687, 0.8759, 0.4117], ["O", 0.0859, 0.1653, 0.3482], ["Al", 0.1283, 0.3068, 0.388], ["O", 0.1142, 0.4223, 0.2718], ["Al", 0.2594, 0.6184, 0.4163], ["O", 0.9232, 0.9475, 0.7196], ["Al", 0.4372, 0.0587, 0.4653], ["O", 0.4808, 0.6179, 0.5582], ["Al", 0.945, 0.7594, 0.8219], ["O", 0.2744, 0.2623, 0.4105], ["Al", 0.8491, 0.9723, 0.7878], ["O", 0.502, 0.2307, 0.8724], ["Al", 0.8757, 0.7769, 0.7112], ["O", 0.2414, 0.4875, 0.3738], ["O", 0.8583, 0.3703, 0.2459], ["O", 0.3331, 0.4693, 0.8554], ["O", 0.5227, 0.9631, 0.4751], ["O", 0.3392, 0.6796, 0.2844], ["Hf", 0.0784, 0.0037, 0.6522], ["O", 0.206, 0.4207, 0.5423], ["O", 0.9313, 0.7933, 0.6474], ["Hf", 0.1092, 0.9568, 0.5162], ["Al", 0.1453, 0.5398, 0.5361], ["O", 0.8926, 0.5529, 0.6281], ["O", 0.5218, 0.9697, 0.7926], ["O", 0.4369, 0.3741, 0.5777], ["Al", 0.5726, 0.5298, 0.5332], ["Al", 0.4216, 0.846, 0.2938], ["O", 0.4555, 0.4614, 0.4801], ["Hf", 0.987, 0.033, 0.2836], ["O", 0.7803, 0.9523, 0.3104], ["O", 0.6829, 0.4451, 0.5393], ["Al", 0.9335, 0.2956, 0.2916], ["O", 0.6762, 0.2533, 0.6165], ["O", 0.5195, 0.163, 0.2444], ["O", 0.8931, 0.2415, 0.6698], ["Al", 0.6987, 0.3358, 0.4927], ["O", 0.9798, 0.3302, 0.3607], ["Al", 0.3451, 0.4598, 0.5823], ["O", 0.5355, 0.3942, 0.6898], ["O", 0.4226, 0.9345, 0.6089], ["O", 0.7272, 0.0426, 0.6058], ["Hf", 0.7852, 0.0196, 0.6829], ["O", 0.6905, 0.8929, 0.7543], ["Al", 0.6984, 0.0643, 0.484], ["O", 0.1991, 0.0821, 0.2818], ["O", 0.8569, 0.4228, 0.4546], ["O", 0.9488, 0.1693, 0.2574], ["O", 0.5467, 0.0227, 0.8982], ["O", 0.9299, 0.0335, 0.6297], ["O", 0.1374, 0.5804, 0.4692], ["Al", 0.0943, 0.2558, 0.5122], ["O", 0.6321, 0.7994, 0.6626], ["Al", 0.3669, 0.1041, 0.2791], ["O", 0.711, 0.6665, 0.7261], ["O", 0.3298, 0.935, 0.3008], ["O", 0.1502, 0.1419, 0.5214], ["Al", 0.0805, 0.6322, 0.8243], ["Al", 0.2799, 0.9132, 0.3676], ["O", 0.2196, 0.7587, 0.7762], ["Al", 0.8075, 0.8446, 0.4808], ["Al", 0.0603, 0.578, 0.6306], ["Hf", 0.8623, 0.6744, 0.5823], ["O", 0.9894, 0.4859, 0.7776], ["O", 0.0066, 0.7012, 0.4075], ["Al", 0.7519, 0.8147, 0.3487], ["O", 0.9736, 0.9034, 0.4545], ["Al", 0.5503, 0.0799, 0.6346], ["O", 0.6609, 0.5945, 0.6051], ["Al", 0.2791, 0.5492, 0.6991], ["O", 0.9197, 0.8541, 0.34], ["O", 0.3797, 0.5398, 0.6471], ["O", 0.2058, 0.4188, 0.7496], ["Al", 0.5969, 0.5019, 0.7433], ["Hf", 0.8472, 0.2582, 0.5923], ["O", 0.1763, 0.9798, 0.38], ["O", 0.7555, 0.957, 0.5073], ["Al", 0.278, 0.5168, 0.3021], ["O", 0.05, 0.2964, 0.451], ["Al", 0.6117, 0.122, 0.7555], ["O", 0.6644, 0.4265, 0.2814], ["O", 0.7625, 0.142, 0.4253], ["O", 0.5606, 0.9599, 0.2528], ["O", 0.405, 0.711, 0.7279], ["O", 0.2074, 0.9843, 0.711], ["O", 0.9771, 0.687, 0.5197], ["Al", 0.4333, 0.3259, 0.4407], ["Al", 0.6776, 0.0224, 0.3087], ["O", 0.9848, 0.7499, 0.7524], ["O", 0.5568, 0.4459, 0.3983], ["O", 0.6932, 0.6668, 0.4919], ["O", 0.7247, 0.8191, 0.4171], ["O", 0.4364, 0.7005, 0.4324], ["O", 0.1577, 0.7474, 0.6647], ["Hf", 0.3563, 0.1896, 0.7063], ["O", 0.6526, 0.4281, 0.7902], ["Hf", 0.583, 0.3646, 0.6172], ["O", 0.3699, 0.2968, 0.7799], ["Al", 0.5522, 0.6661, 0.6203], ["O", 0.4837, 0.1626, 0.7587], ["Al", 0.9863, 0.6052, 0.4614], ["Al", 0.3898, 0.8018, 0.7803], ["O", 0.9134, 0.141, 0.7606], ["Al", 0.3355, 0.4289, 0.7914], ["O", 0.6226, 0.0614, 0.6942], ["O", 0.0966, 0.7955, 0.8545], ["O", 0.2851, 0.77, 0.3896], ["O", 0.5424, 0.9001, 0.3485], ["O", 0.1617, 0.5871, 0.8689], ["O", 0.6124, 0.6483, 0.3445], ["Al", 0.2337, 0.15, 0.3525], ["O", 0.4478, 0.1671, 0.6443], ["Hf", 0.9898, 0.332, 0.7362], ["O", 0.8923, 0.8717, 0.5501], ["O", 0.7514, 0.9843, 0.8495], ["Hf", 0.5652, 0.6251, 0.4255], ["Al", 0.5819, 0.7309, 0.7292], ["H", 0.9066, 0.4583, 0.2301], ["H", 0.5444, 0.0341, 0.2402], ["H", 0.1208, 0.3787, 0.2403], ["H", 0.9798, 0.8482, 0.2202], ["H", 0.1798, 0.8799, 0.8561], ["H", 0.7952, 0.9763, 0.8805], ["H", 0.6131, 0.0741, 0.9245], ["H", 0.5058, 0.1507, 0.8828]]}, "definitions": "The barrier for holes is the channel's valence edge less the insulator's, and that for electrons is the insulator's conduction edge less the channel's. By our own rule, the glass's valence edge passes over one filled level for every 20 anions, which in oxides usually puts it 0.2 to 0.7 eV under the highest, and with nitrogen can put it further. Its conduction edge passes over up to as many empty levels that are spread over fewer than ten atoms.", "run_times": ["r²SCAN and HSE06 on the channel in our DFT code, 2 runs (3 to 12 atoms): 24 to 45 s each on 16 vCPUs (AMD EPYC, Intel Xeon).", "melt, quench and vibrations of the glass with PET-MAD, 6 runs (117 atoms): 940 to 1,363 s each on 4 vCPUs (Intel Xeon).", "r²SCAN relaxation of the glass in our DFT code, 6 runs (117 atoms): 84 to 136 s each on 16 vCPUs (AMD EPYC).", "levels of the glass in our DFT code, once with HSE06 and twice with dielectric-dependent PBE0, 6 runs (117 atoms): 218 to 411 s each on 16 vCPUs (AMD EPYC).", "melt and quench of the film with PET-MAD, 16 runs (155 atoms): 2,540 to 5,944 s each on 4 vCPUs (AMD EPYC).", "relaxation of the sheet on the film with PET-MAD and D3, 16 runs (191 atoms): 163 to 2,633 s each on 4 vCPUs (AMD EPYC, Intel Xeon).", "r²SCAN+rVV10 relaxation of the stack in our DFT code, 16 runs (191 atoms): 76 to 162 s each on 16 vCPUs (AMD EPYC, Intel Xeon)."]}